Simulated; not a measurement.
{"formula": "CrTiCl6", "space_group": "C2/c", "property": "orbital make-up of the electronic states", "method": {"name": "r²SCAN+U+rVV10 (U = 1 eV on Cr and 1.4 eV on Ti), with Löwdin's projections of the states", "program": "our DFT code", "known_error": "In our tests on eleven compounds of Cr to Ni, VASP's U, which acts on other orbitals than our DFT code's, gave the d states 1 to 9 points more of the valence edge, in one made the lowest empty state another band's, and moved the d states' centre up by up to 0.4 eV and the anion's p down by up to 0.6 in the five where those were compared, while another choice of orbitals often changes a share by 10 to 60% of itself."}, "notes": ["Our DFT code projects the states on free atoms' orbitals, made orthogonal by Löwdin's method, and our own script averages over energy, so counts and shares are approximate.", "A shell's centre is the mean energy of the middle 80% of its filled states, over all its element's atoms, and its marks are the means around their 10% and 90% points. Its count includes its share of the bonds, so a formally empty shell has one too.", "Energies are from the valence-band top, and states are counted down to −17 eV. A shell may have gaps between its marks, so its centre is a mean and needn't be a level. Weight in a distant band can pull a mark far out, and the centre too.", "The U lowers the filled states of the shell that it acts on and raises the empty ones, so these figures depend on its size.", "The shares of the highest filled and the lowest empty state are means over any states that are degenerate with them. Those within 0.3 eV can differ, since a flatter band nearby can outweigh that state.", "The rest of the states lies in shells that aren't named, such as most elements' outer s, or in no orbital, as between the atoms. Most metals' empty p shells aren't projected on, so their neighbours' counts and shares take in part of that weight.", "The remaining notes are on the crystal's structure and ground state.", "The crystal's structure is within 0.1 Å of space group P-31c.", "In our tests on five chlorides and bromides, the gap in r²SCAN with a U was up to 1.5 eV too narrow.", "r²SCAN+U+rVV10 can choose the wrong magnetic order, or give one to a crystal that really has none.", "With a U, an order of the d orbitals can distort a crystal far more than it really does."], "caution": "The crystal's structure or ground state is in some doubt; see the notes after the results.", "values": {"filled_shells": {"Cr 3d": {"electrons_per_atom": 4.5, "centre_eV": -3.32, "lower_mark_eV": -6.1, "upper_mark_eV": -1.6}, "Ti 3d": {"electrons_per_atom": 2.4, "centre_eV": -2.59, "lower_mark_eV": null, "upper_mark_eV": 0.0}, "Cl 3p": {"electrons_per_atom": 5.4, "centre_eV": -3.31, "lower_mark_eV": -4.9, "upper_mark_eV": -1.9}}, "shares_within_0.3_eV_of_the_valence_band_top_percent": {"Ti 3d": 76, "Cl 3p": 21, "Cr 3d": 2, "the rest": 2}, "shares_within_0.3_eV_of_the_conduction_band_bottom_percent": {"Cr 3d": 52, "Cl 3p": 29, "Ti 3d": 14, "the rest": 5}, "shares_of_the_highest_filled_state_percent": {"Ti 3d": 73, "Cl 3p": 23, "Cr 3d": 3, "the rest": 1}, "shares_of_the_lowest_empty_state_percent": {"Cr 3d": 54, "Cl 3p": 26, "Ti 3d": 14, "the rest": 5}}, "structure": {"cell": {"a": 6.099, "b": 10.564, "c": 11.6, "beta": 90.2}, "sites": [["Cr", "4e", 0, 0.0022, 0.25], ["Ti", "4e", 0, 0.6677, 0.25], ["Cl", "8f", 0.147, 0.1608, 0.8662], ["Cl", "8f", 0.1703, 0.1539, 0.3679], ["Cl", "8f", 0.1831, 0.4899, 0.8664]], "relaxed_in": "r²SCAN+U+rVV10 (U = 1 eV on Cr and 1.4 eV on Ti)", "starting_structure": "a calculated one, made by putting other elements into a structure from the Materials Project or the Crystallography Open Database and relaxing it with the learned potential PET-OMat"}, "ground_state": {"method": "r²SCAN+U+rVV10", "program": "our DFT code", "energy_above_hull_meV_per_atom": 5, "magnetic_order": "antiferromagnetic"}, "notes_on_the_results": {"notes": ["Part of Ti 3d lies far down, among the s bands, which pull its lower mark down to −7.7 eV, so that isn't given as a value.", "The remaining notes are on the crystal's structure and ground state.", "The crystal's relaxation began in space group P-31c with 16 atoms in the primitive cell, and didn't keep that symmetry.", "The electrons with a U may settle in several states, and this is the lowest that a search found in this cell."]}, "run_times": {"this_property": ["Our DFT code, r²SCAN+U+rVV10 single point with density of states (32 atoms, 36 k-points, 270-point k-mesh for the density of states, spin-polarised): 4.0 min on 16 vCPUs (Intel Xeon)."]}}